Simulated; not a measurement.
{"formula": "La12In3Ga", "space_group": "P4/mmm", "property": "Bader charges", "method": {"name": "r²SCAN, with Bader's analysis of the density", "program": "our DFT code", "known_error": "In our tests on over 100 crystals, our DFT code's and VASP's mean charges of an element differed by 0.01 e in the median, and by about 0.3 e at most, in perchlorates, where our DFT code's match a calculation with all the electrons."}, "notes": ["Sites are numbered by element in the order of the structure's list, and are given only where an element's atoms differ by 0.05 e or more.", "A Bader charge is not an oxidation state: in a salt it's usually smaller, and in an alloy it also counts how the atoms share the space.", "Our own script averages the atoms' charges, and gives any maximum of the density on a bond between two like atoms of a non-metal or metalloid to those atoms.", "Electrons between the atoms, as in an electride, count as an atom's unless the density has a maximum there."], "caution": "The crystal's structure or ground state is in some doubt; see the notes after the results.", "values": {"mean_charges_e": {"La": 0.57, "In": -1.72, "Ga": -1.68}, "charges_of_unlike_sites_e": {"La1": 0.59, "La2": 0.47, "La3": 0.61, "La4": 0.57, "La5": 0.57}, "mean_basin_volumes_Å3": {"La": 29.7, "In": 40.6, "Ga": 35.5}}, "structure": {"cell": {"a": 5.046, "c": 20.157}, "sites": [["La", "1a", 0, 0, 0], ["La", "1b", 0, 0, 0.5], ["La", "2g", 0, 0, 0.2547], ["La", "4i", 0, 0.5, 0.1269], ["La", "4i", 0, 0.5, 0.3805], ["In", "1c", 0.5, 0.5, 0], ["In", "2h", 0.5, 0.5, 0.2532], ["Ga", "1d", 0.5, 0.5, 0.5]], "relaxed_in": "r²SCAN", "starting_structure": "a calculated one from the Alexandria database"}, "ground_state": {"method": "r²SCAN", "program": "our DFT code", "energy_above_hull_meV_per_atom": 24, "magnetic_order": "ferromagnetic", "kind_of_order_is_decided_in_this_method": false}, "notes_on_the_results": {"notes": ["The remaining notes are on the crystal's structure and ground state.", "The magnetic order is undecided, since the lowest states are too close to rank with confidence. DFT often gives a metal weak moments that the real one lacks, so this one's may not be real."]}, "run_times": {"this_property": ["Our DFT code, r²SCAN single point with Bader charges (16 atoms, 484 k-points, spin-polarised): 1.7 min on 16 vCPUs (AMD EPYC)."]}}